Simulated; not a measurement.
{"formula": "Ti4VIr3", "space_group": "Pmmm", "property": "orbital make-up of the electronic states", "method": {"name": "r²SCAN, with Löwdin's projections of the states", "program": "our DFT code", "known_error": "In our tests on 61 crystals, our DFT code and VASP agreed within 0.05 eV on a centre and 1 point on a share nine times in ten, but another choice of orbitals often changes a share by 10 to 60% of itself, and typically moves a centre by 0.1 eV, or by 0.3 for an early metal's d and 0.7 for a metal's p."}, "notes": ["Our DFT code projects the states on free atoms' orbitals, made orthogonal by Löwdin's method, and our own script averages over energy, so counts and shares are approximate.", "A shell's centre is the mean energy of the middle 80% of its filled states, over all its element's atoms, and its marks are the means around their 10% and 90% points. Its count includes its share of the bonds, so a formally empty shell has one too.", "Energies are from the Fermi level, and states are counted down to −12 eV, or −17 for Ti 3d and V 3d. A shell may have gaps between its marks, so its centre is a mean and needn't be a level. Weight in a distant band can pull a mark far out, and the centre too.", "Densities of states are of both spins, and are converged to about 5%, except beside narrow peaks and in dips. Those at the Fermi level are averaged over about 0.1 eV, so beside a steep edge they take in its tail.", "The rest of the states lies in shells that aren't named, such as most elements' outer s, or in no orbital, as between the atoms. Most metals' empty p shells aren't projected on, so their neighbours' counts and shares take in part of that weight.", "These states are calculated without spin–orbit coupling, which would split Ir 5d.", "The remaining notes are on the crystal's structure and ground state.", "r²SCAN can give a metal moments that are too large, or that the real one lacks, and can choose the wrong order."], "caution": "The crystal's structure or ground state is in some doubt; see the notes after the results.", "structure": {"cell": {"a": 3.084, "b": 4.386, "c": 8.708}, "sites": [["Ti", "1a", 0, 0, 0], ["Ti", "1c", 0, 0, 0.5], ["Ti", "2r", 0, 0.5, 0.2425], ["V", "1f", 0.5, 0.5, 0], ["Ir", "1h", 0.5, 0.5, 0.5], ["Ir", "2s", 0.5, 0, 0.2526]], "relaxed_in": "r²SCAN", "starting_structure": "a calculated one from the Alexandria database"}, "values": {"filled_shells": {"Ti 3d": {"electrons_per_atom": 2.9, "centre_eV": -2.68, "lower_mark_eV": -5.3, "upper_mark_eV": -0.5}, "V 3d": {"electrons_per_atom": 4.1, "centre_eV": -1.25, "lower_mark_eV": -3.3, "upper_mark_eV": -0.4}, "Ir 5d": {"electrons_per_atom": 7.9, "centre_eV": -4.03, "lower_mark_eV": -5.5, "upper_mark_eV": -2.4}}, "states_at_the_fermi_level_per_eV_per_atom": 0.52, "mean_states_per_eV_per_atom_in_ranges_from_the_fermi_level": {"−1.5 to 0 eV": 0.67, "−0.3 to 0 eV": 0.47, "0 to 0.3 eV": 0.71, "0 to 1.5 eV": 1.44}, "shares_at_the_fermi_level_percent": {"Ti 3d": 45, "Ir 5d": 29, "V 3d": 17, "the rest": 9}, "states_at_the_fermi_level_per_eV_per_atom_of_its_element": {"Ti 3d": 0.47, "V 3d": 0.69, "Ir 5d": 0.4}}, "ground_state": {"method": "r²SCAN", "program": "our DFT code", "energy_above_hull_meV_per_atom": 42, "magnetic_order": "ferromagnetic", "kind_of_order_is_decided_in_this_method": false}, "notes_on_the_results": {"notes": ["Within 1.5 eV of the Fermi level the density of states, per eV and atom and averaged over about 0.1 eV, is highest (1.97) at +1.25 eV. Within 1.5 eV of the Fermi level it is lowest (0.46) at −0.15 eV.", "The remaining notes are on the crystal's structure and ground state.", "Another structure of this formula, one built by analogy with a form of Ti₄MoIr₃, in space group I4/mmm, lies 37 meV per atom below the crystal.", "The magnetic order is undecided, since the lowest states are too close to rank with confidence."]}, "run_times": {"this_property": ["Our DFT code, r²SCAN single point with density of states (8 atoms, 384 k-points, 2,520-point k-mesh for the density of states, spin-polarised): 72 s on 16 vCPUs (AMD EPYC)."]}}